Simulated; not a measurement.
{"material": "amorphous SiO₂/largely crystalline HfO₂ with an oxide layer of 50% Ce and 50% Dy", "family": "dipole layers between amorphous silica and largely crystalline hafnia", "design": {"dopant": "Ce", "codopant": "Dy", "share": 50}, "added_cations_1e14_per_cm2": {"Ce": 3.63, "Dy": 3.63}, "method": "Learned potentials made this structure. NEP89 quenched the two films, and PET-MAD relaxed them, and then, with every mass set to 25 u, melted the middle of the stack at 5000 K, held it at 3200 K for 4.5 ps, cooled it to 1400 K in 9 ps and then to 100 K, and relaxed it. r²SCAN in our DFT code at 500 eV (PAW, Γ point, dipole correction) then relaxed it for up to 12 steps, towards 0.12 eV/Å. Atoms tagged 0 stayed where the potentials put them, and those tagged 2 moved as one body. The undoped stacks' and crystalline oxides' values were calculated beforehand in our DFT code, with the same PAW files. A threshold shift is the vacuum step of a blank, which is the same stack with a layer of HfO₂, less this stack's. The learned potential is poor for open 4f shells, so it melted Y in place of Dy, and only the DFT relaxation tells the two apart. There Dy is trivalent, with its 4f electrons held in the core, so their levels are left out of the gap.", "check_against_measurements": "This method missed its check: for six elements, differences between mean shifts were 0.32 V off, where 0.25 was allowed and predicting no change gives 0.44. That supports a large change's direction, and not its size. The other quantities are unchecked. No measured shift was compared for Ce. Measured with Dy alone, in other stacks: about −0.25 V from a 1 nm cap, of which an unknown share reached the interface (Van Elshocht et al., Journal of Vacuum Science and Technology B 27, 209, 2009).", "limits": "There is no silicon channel, gate metal or fixed charge, and the layer was put at the interface by hand. The potentials have no explicit long-range electrostatics. PET-MAD's energies favour large dipoles more than r²SCAN's do, so it probably exaggerates differences between layers. The slab's free faces can set its gap. The melt's height is fixed by an assumed volume for each oxide, which the added thickness mostly repeats.", "note": "This is one small glass. Its step scatters from glass to glass by 0.6 to 1.2 V, depending on the layer, so only the mean of many is a prediction. A state's shares are as our DFT code divides it among the atoms, and another division would give other shares.", "caution": "Some of these results are doubtful; see the notes after them.", "zero_of_the_shifts": "The blank only adds HfO₂ to HfO₂, which should shift nothing, yet its vacuum step lies 0.26 ± 0.05 V from that of the stack with no layer, for an unknown cause. So the zero of these shifts is unsure by about that much, and those from the blank were mostly more negative than the measured ones.", "threshold_shift_of_all_cells_V": {"mean": -0.493, "standard_error": 0.064, "cells": 121, "mean_from_the_stack_with_no_layer": -0.224}, "r2SCAN": {"vacuum_step_hafnia_less_silica_eV": -0.523, "slab_gap_eV": 1.007, "highest_filled_state_shares": {"Si": 0.0, "O": 0.95, "Hf": 0.04, "Ce": 0.0, "Dy": 0.0}, "lowest_empty_state_shares": {"Si": 0.0, "O": 0.03, "Hf": 0.0, "Ce": 0.97, "Dy": 0.0}, "threshold_shift_V": -1.309, "largest_force_left_eV_per_angstrom": 0.08, "dopants": {"Ce": {"effective_coordination_number": 4.29, "oxygen_bond_angstrom": 2.186, "share_of_its_oxygens_on_Si": 0.33, "share_of_its_oxygens_on_Hf": 0.67}, "Dy": {"effective_coordination_number": 5.58, "oxygen_bond_angstrom": 2.264, "share_of_its_oxygens_on_Si": 0.42, "share_of_its_oxygens_on_Hf": 0.58}}, "Si_O_Si_bridges": 40, "oxygens_on_one_Si": 16, "O_O_bonds": 0}, "structure_from_the_learned_potentials": {"cell_angstrom": [10.5, 10.5, 29.0], "elements": "Si O O O O Si O Si O O O O O O O O Si O O O O Si Si O Si Si Si Si O O O O O O O O O Si O O O Si Si O O O Si O Si Si Si Si O O Si O O O O O O O Si Si O O Si Si O Si O O Hf O O O Hf O O Hf O Hf Hf Hf O O O Hf Hf Hf O O O O O O O O O O O Hf O Hf Hf O O O Hf Hf O Hf O Hf O O O O O Hf Hf O O O O O Hf O O O O Hf Hf O Hf O O O O O O O Hf Hf Ce O Ce Dy Ce O O O O Ce O O O Dy O O O Dy O O Dy O", "tags": "1111100110011010000000000111011101111111110010011001101101101011000000012121111111212112121212121221222211211111112122222122211122122111222212221111111111111111111111", "positions_angstrom": [[2.865, 0.931, 10.559], [7.96, 9.528, 12.696], [8.718, 7.97, 18.149], [2.571, 6.851, 11.926], [4.192, 0.032, 10.319], [8.188, 0.898, 6.668], [1.486, 5.811, 5.019], [2.859, 7.756, 13.222], [1.564, 5.652, 9.677], [5.612, 6.841, 7.016], [10.018, 4.666, 8.279], [10.135, 3.277, 11.257], [7.227, 5.011, 11.619], [2.063, 1.444, 7.639], [8.821, 9.195, 10.194], [3.98, 1.221, 5.691], [5.26, 0.381, 6.261], [0.76, 6.857, 7.335], [5.217, 0.581, 7.862], [10.128, 4.132, 5.772], [8.543, 2.496, 6.995], [6.962, 6.324, 7.814], [1.515, 7.2, 5.928], [6.756, 0.891, 5.856], [4.861, 9.972, 8.97], [2.273, 5.448, 11.161], [9.312, 2.36, 10.267], [4.613, 1.952, 14.035], [9.312, 0.175, 5.694], [8.123, 3.3, 9.669], [10.037, 5.933, 12.022], [9.69, 3.93, 13.79], [3.102, 7.544, 6.142], [0.976, 0.266, 15.024], [4.324, 2.697, 12.6], [3.273, 2.425, 10.119], [6.27, 9.4, 9.583], [2.372, 0.737, 15.806], [1.761, 0.032, 9.771], [10.27, 1.618, 9.155], [6.578, 5.459, 9.134], [6.697, 5.868, 12.914], [1.259, 4.335, 5.733], [4.125, 8.691, 8.277], [5.716, 3.25, 10.411], [7.865, 5.227, 6.949], [2.407, 1.551, 6.009], [10.396, 9.847, 12.209], [10.401, 4.407, 12.404], [0.943, 5.465, 8.156], [9.067, 4.085, 7.028], [7.744, 9.159, 8.971], [6.315, 4.869, 14.123], [0.387, 9.993, 7.558], [8.918, 10.12, 11.536], [8.541, 10.357, 15.765], [1.448, 0.438, 5.313], [9.804, 7.295, 15.342], [5.698, 7.072, 12.442], [7.754, 7.709, 8.247], [8.637, 1.176, 11.2], [8.077, 10.421, 8.013], [6.93, 4.289, 10.208], [4.257, 3.296, 11.089], [0.643, 8.482, 5.376], [5.111, 9.277, 5.937], [0.287, 9.986, 5.935], [4.492, 8.036, 6.82], [2.027, 2.975, 5.275], [0.948, 0.635, 8.56], [1.867, 4.512, 7.236], [3.756, 4.819, 10.973], [8.43, 9.721, 22.442], [3.402, 8.107, 18.442], [4.549, 9.714, 23.928], [0.945, 7.907, 18.08], [9.963, 0.827, 19.802], [8.691, 6.271, 20.263], [8.687, 9.658, 20.267], [4.243, 8.156, 16.473], [7.83, 3.005, 15.998], [10.014, 7.913, 19.843], [0.595, 0.96, 23.539], [1.659, 10.256, 13.19], [7.314, 0.972, 22.159], [5.929, 2.707, 20.073], [3.174, 0.937, 18.638], [5.846, 0.967, 23.553], [4.846, 7.992, 19.898], [3.187, 6.205, 22.448], [3.467, 9.665, 20.397], [1.74, 9.707, 23.967], [5.835, 7.963, 17.981], [4.549, 6.209, 23.93], [6.984, 6.107, 16.469], [1.741, 6.204, 23.967], [6.088, 4.527, 18.186], [6.994, 6.221, 23.981], [1.744, 2.706, 23.966], [8.762, 2.77, 20.283], [4.599, 4.464, 21.965], [0.597, 7.958, 23.544], [4.595, 0.962, 21.967], [0.596, 4.457, 23.542], [7.363, 6.236, 18.445], [5.948, 1.006, 18.082], [4.552, 2.716, 23.922], [8.618, 0.953, 18.327], [10.088, 4.472, 19.748], [2.26, 2.814, 18.472], [2.163, 2.095, 16.584], [4.798, 1.011, 19.857], [3.433, 6.185, 20.218], [2.265, 6.148, 18.509], [9.842, 0.972, 21.955], [3.414, 2.802, 20.311], [9.846, 7.966, 21.96], [4.599, 7.957, 21.97], [9.799, 9.721, 23.913], [5.846, 4.467, 23.555], [8.432, 6.22, 22.448], [8.77, 4.701, 18.224], [7.317, 7.969, 22.162], [6.995, 2.718, 23.975], [6.992, 9.718, 23.972], [0.73, 6.24, 19.993], [4.865, 4.436, 19.867], [5.934, 9.726, 19.966], [2.068, 0.957, 22.151], [9.8, 6.215, 23.921], [0.668, 2.517, 19.66], [8.43, 2.721, 22.444], [3.185, 9.708, 22.45], [3.527, 6.319, 16.707], [2.134, 9.69, 18.781], [3.393, 9.23, 12.697], [9.844, 4.469, 21.959], [2.073, 7.956, 22.158], [7.317, 4.474, 22.164], [2.069, 4.457, 22.153], [1.385, 8.222, 13.784], [9.802, 2.717, 23.915], [5.848, 7.964, 23.557], [3.185, 2.709, 22.444], [8.069, 1.559, 14.67], [7.912, 6.708, 13.611], [10.27, 8.997, 16.429], [7.447, 2.789, 18.429], [7.229, 9.827, 18.149], [3.892, 7.48, 14.435], [1.551, 4.472, 12.247], [4.712, 2.908, 15.291], [0.736, 9.633, 20.222], [5.792, 8.964, 13.418], [3.304, 0.918, 14.426], [3.561, 4.361, 18.287], [5.988, 6.278, 20.002], [5.144, 4.814, 16.129], [5.944, 0.998, 13.846], [2.181, 1.143, 11.976], [2.875, 9.8, 16.51], [9.747, 7.687, 13.084], [0.482, 0.06, 17.9], [5.789, 9.008, 15.458], [8.511, 5.274, 15.262], [1.045, 4.539, 18.187]]}, "structure_after_r2SCAN": {"cell_angstrom": [10.5, 10.5, 29.0], "elements": "Si O O O O Si O Si O O O O O O O O Si O O O O Si Si O Si Si Si Si O O O O O O O O O Si O O O Si Si O O O Si O Si Si Si Si O O Si O O O O O O O Si Si O O Si Si O Si O O Hf O O O Hf O O Hf O Hf Hf Hf O O O Hf Hf Hf O O O O O O O O O O O Hf O Hf Hf O O O Hf Hf O Hf O Hf O O O O O Hf Hf O O O O O Hf O O O O Hf Hf O Hf O O O O O O O Hf Hf Ce O Ce Dy Ce O O O O Ce O O O Dy O O O Dy O O Dy O", "tags": "1111100110011010000000000111011101111111110010011001101101101011000000012121111111212112121212121221222211211111112122222122211122122111222212221111111111111111111111", "positions_angstrom": [[2.856, 0.947, 10.517], [7.912, 9.552, 12.632], [8.643, 8.015, 17.947], [2.554, 6.836, 11.862], [4.2, 0.066, 10.309], [8.188, 0.898, 6.668], [1.486, 5.811, 5.019], [2.849, 7.761, 13.132], [1.57, 5.625, 9.663], [5.612, 6.841, 7.016], [10.018, 4.666, 8.279], [10.144, 3.272, 11.199], [7.217, 4.963, 11.56], [2.063, 1.444, 7.639], [8.822, 9.18, 10.17], [3.98, 1.221, 5.691], [5.26, 0.381, 6.261], [0.76, 6.857, 7.335], [5.217, 0.581, 7.862], [10.128, 4.132, 5.772], [8.543, 2.496, 6.995], [6.962, 6.324, 7.814], [1.515, 7.2, 5.928], [6.756, 0.891, 5.856], [4.861, 9.972, 8.97], [2.27, 5.415, 11.141], [9.303, 2.36, 10.228], [4.577, 1.936, 13.952], [9.312, 0.175, 5.694], [8.115, 3.284, 9.617], [10.03, 5.91, 11.956], [9.635, 3.899, 13.711], [3.102, 7.544, 6.142], [0.906, 0.282, 14.867], [4.312, 2.641, 12.499], [3.238, 2.435, 10.035], [6.27, 9.402, 9.584], [2.291, 0.751, 15.668], [1.773, 0.004, 9.748], [10.266, 1.611, 9.134], [6.556, 5.45, 9.109], [6.649, 5.865, 12.803], [1.259, 4.335, 5.733], [4.125, 8.691, 8.277], [5.696, 3.218, 10.319], [7.865, 5.227, 6.949], [2.407, 1.551, 6.009], [10.363, 9.844, 12.161], [10.391, 4.391, 12.357], [0.943, 5.465, 8.156], [9.067, 4.085, 7.028], [7.736, 9.157, 8.958], [6.224, 4.882, 14.002], [0.387, 9.993, 7.558], [8.897, 10.124, 11.49], [8.485, 10.396, 15.538], [1.448, 0.438, 5.313], [9.764, 7.256, 15.194], [5.677, 7.08, 12.299], [7.754, 7.709, 8.247], [8.622, 1.183, 11.169], [8.077, 10.421, 8.013], [6.911, 4.258, 10.149], [4.245, 3.274, 11.008], [0.643, 8.482, 5.376], [5.111, 9.277, 5.937], [0.287, 9.986, 5.935], [4.492, 8.036, 6.82], [2.027, 2.975, 5.275], [0.948, 0.635, 8.56], [1.867, 4.512, 7.236], [3.759, 4.802, 10.956], [8.317, 9.756, 22.243], [3.317, 8.133, 18.274], [4.436, 9.749, 23.73], [0.869, 7.939, 17.9], [9.854, 0.871, 19.61], [8.585, 6.297, 20.046], [8.57, 9.693, 20.046], [4.182, 8.181, 16.353], [7.768, 3.027, 15.826], [9.915, 7.943, 19.658], [0.482, 0.994, 23.34], [1.642, 10.25, 13.081], [7.202, 1.007, 21.96], [5.828, 2.746, 19.877], [3.073, 0.966, 18.444], [5.734, 1.002, 23.354], [4.758, 8.026, 19.732], [3.074, 6.24, 22.249], [3.364, 9.698, 20.203], [1.627, 9.742, 23.768], [5.76, 7.978, 17.831], [4.436, 6.243, 23.731], [6.857, 6.173, 16.276], [1.629, 6.239, 23.768], [5.997, 4.578, 18.003], [6.882, 6.255, 23.782], [1.632, 2.74, 23.767], [8.653, 2.824, 20.063], [4.486, 4.499, 21.766], [0.484, 7.992, 23.345], [4.482, 0.997, 21.768], [0.484, 4.492, 23.344], [7.249, 6.273, 18.269], [5.855, 1.038, 17.896], [4.439, 2.751, 23.723], [8.54, 0.994, 18.105], [9.97, 4.507, 19.538], [2.163, 2.849, 18.289], [2.042, 2.124, 16.4], [4.702, 1.048, 19.664], [3.33, 6.207, 20.024], [2.17, 6.165, 18.332], [9.729, 1.006, 21.756], [3.308, 2.84, 20.104], [9.734, 8.001, 21.761], [4.487, 7.992, 21.771], [9.687, 9.756, 23.714], [5.733, 4.502, 23.356], [8.32, 6.255, 22.249], [8.68, 4.754, 17.968], [7.204, 8.004, 21.964], [6.882, 2.753, 23.776], [6.879, 9.753, 23.773], [0.624, 6.275, 19.801], [4.761, 4.468, 19.682], [5.835, 9.762, 19.782], [1.956, 0.992, 21.952], [9.688, 6.25, 23.722], [0.561, 2.533, 19.45], [8.318, 2.756, 22.245], [3.072, 9.743, 22.251], [3.413, 6.36, 16.529], [2.054, 9.716, 18.608], [3.373, 9.224, 12.574], [9.731, 4.504, 21.76], [1.96, 7.99, 21.959], [7.204, 4.509, 21.965], [1.956, 4.491, 21.954], [1.38, 8.214, 13.714], [9.69, 2.752, 23.716], [5.735, 7.999, 23.358], [3.072, 2.744, 22.246], [8.041, 1.593, 14.505], [7.859, 6.708, 13.499], [10.222, 8.992, 16.284], [7.336, 2.815, 18.232], [7.149, 9.857, 17.994], [3.921, 7.501, 14.314], [1.546, 4.454, 12.24], [4.647, 2.908, 15.189], [0.625, 9.675, 20.017], [5.766, 8.959, 13.331], [3.281, 0.887, 14.323], [3.47, 4.392, 18.074], [5.89, 6.307, 19.835], [5.028, 4.85, 15.976], [5.922, 0.998, 13.762], [2.141, 1.182, 11.915], [2.779, 9.808, 16.361], [9.717, 7.665, 13.001], [0.382, 0.06, 17.677], [5.717, 9.102, 15.36], [8.449, 5.278, 15.191], [0.946, 4.568, 18.016]]}, "notes_on_the_results": {"known_limit": "Where our DFT code holds a lanthanide's 4f shell in the core, it uses pslibrary's PAW files with an added f projector. That projector was set by agreement with VASP, so a repeat in VASP isn't wholly independent. "}, "run_times": ["melt and quench of 2 cells with the learned potential PET-MAD, 64 runs (166 atoms): 2,069 to 6,482 s each on 4 vCPUs (AMD EPYC, Intel Xeon).", "r²SCAN relaxation in our DFT code, 128 runs (166 atoms): 449 to 12,205 s each on 16 vCPUs (AMD EPYC, Intel Xeon).", "HSE06 single point in our DFT code, 3 runs (166 atoms): 586 to 864 s each on 16 vCPUs (AMD EPYC, Intel Xeon)."]}